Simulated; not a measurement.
{"formula": "K2BaPbF8", "space_group": "P2/m", "property": "relaxed structure and formation energy", "method": {"name": "r²SCAN", "program": "dft", "known_error": "On oxides and halides in our tests, it missed measured formation enthalpies by 0.07 eV per atom and volumes by 1% on average. Its competing phases and elements may have used any of our builds. Put on one zero, their energies agreed within 0.13 meV per atom in nine of ten, but about one magnetic run in fifty ended in another state."}, "notes": ["A learned potential took the relaxation's first steps, and DFT finished it. No distortion of lower symmetry was looked for, except any that an order of spins or orbitals brings, so the crystal may be unstable against one.", "The values with spin–orbit coupling rest on a further run, with no atom moved. All the others leave it out. In our tests on four compounds of Pb, formation energies lay 0.12 eV per atom below measured enthalpies on average without the coupling, and 0.03 below with it.", "The hull is built from a list of measured and predicted phases of these elements, in the same method. Most of those were relaxed by a learned potential and then loosely by DFT, which in a few left the potential's cell as it was.", "Without spin–orbit coupling, which lowers free atoms of Tl, Pb, Bi and Po, the cohesive energy is too high.", "A label such as F1 counts that element's sites, in the structure's order.", "The formation energy is relative to bcc K, bcc Ba, fcc Pb and F₂ molecules.", "Our list of phases has no other structure of this formula, so none was compared.", "The gap of a halide in r²SCAN is typically 25 to 35% too narrow, by our tests."], "values": {"formation_energy_eV_per_atom": -2.968, "energy_above_hull_meV_per_atom": 51, "cohesive_energy_eV_per_atom": 4.1, "band_gap_eV": 2.7, "gap_is_direct": true, "least_direct_gap_eV": 2.7, "density_g_per_cm3": 4.5, "volume_Å3_per_atom": 17.67, "magnetic_order": "none", "formation_energy_with_spin_orbit_eV_per_atom": -2.943, "band_gap_with_spin_orbit_eV": 2.71, "least_direct_gap_with_spin_orbit_eV": 2.71, "dimensions_of_bonding": 3, "is_polar": false, "nearest_neighbours_Å": {"Pb–F": 2.09, "Ba–F": 2.57, "K–F": 2.6}, "neighbours": {"K": "8 F (2 at 2.60, 4 at 2.72 and 2 at 2.85 Å) [distorted KF₈ cube]", "Ba": "8 F (2 at 2.57, 2 at 2.64 and 4 at 2.81 Å) [distorted BaF₈ cube]", "Pb": "6 F (2 at 2.09 and 4 at 2.11 Å) [PbF₆ octahedron, angles 79 to 101°; 2 more F at 2.83 Å]", "F1": "2 Ba at 2.57 and 2.64 Å and 2 K at 2.60 Å", "F2": "1 Pb at 2.09 Å and 2 K at 2.72 Å", "F3": "1 Pb at 2.11 Å, 2 K at 2.72 and 2.85 Å and 1 Ba at 2.81 Å"}, "lowest_mixture_of_other_formulas": [{"formula": "K3PbF7", "space_group": "I4_1/a", "share_of_atoms": 0.611, "formation_energy_eV_per_atom": -2.704, "structure_is_by_analogy": true}, {"formula": "Ba2PbF8", "space_group": "Pnma", "share_of_atoms": 0.306, "formation_energy_eV_per_atom": -3.332, "structure_is_by_analogy": true}, {"formula": "BaF2", "space_group": "Fm-3m", "share_of_atoms": 0.083, "formation_energy_eV_per_atom": -4.183, "structure_is_from": "the Materials Project"}], "energy_above_that_mixture_meV_per_atom": 51}, "structure": {"cell": {"a": 4.267, "b": 8.188, "c": 6.101, "beta": 95.86}, "sites": [["K", "2i", 0, 0.2542, 0], ["Ba", "1g", 0.5, 0, 0.5], ["Pb", "1h", 0.5, 0.5, 0.5], ["F", "2m", 0.026, 0, 0.746], ["F", "2n", 0.0708, 0.5, 0.3021], ["F", "4o", 0.4389, 0.3013, 0.7117]], "relaxed_in": "r²SCAN", "before_relaxation": {"source": "a calculated one from the Alexandria database", "space_group": "P2/m", "cell": {"a": 4.378, "b": 8.307, "c": 6.193, "beta": 95.77}, "sites": [["K", "2i", 0, 0.2532, 0], ["Ba", "1g", 0.5, 0, 0.5], ["Pb", "1h", 0.5, 0.5, 0.5], ["F", "2m", 0.0225, 0, 0.7443], ["F", "2n", 0.0782, 0.5, 0.3012], ["F", "4o", 0.4349, 0.3009, 0.7111]]}}, "notes_on_the_results": {"notes": ["Through its 8 F, Ba shares edges with 2 Ba and 2 Pb. Through its 6 F, Pb shares edges with 2 Ba. That count leaves out K.", "No moments survive from a start with parallel spins.", "The band gap is direct, at Γ. The valence bands are as high at the zone-boundary point k = (0, 0.5, 0), to within 0.01 eV. Here k is in the reciprocal axes of the conventional cell."]}, "run_times": {"relaxation_and_ground_state": ["The learned potential PET-MAD, first guess at the structure, which DFT may not use (12 atoms): 12 s on 4 vCPUs (Intel Xeon).", "r²SCAN single point, 3 runs (12 atoms): from 11 s (36 k-points) to 26 s (192 k-points) on 4 vCPUs (Intel Xeon), summing to 61 s.", "r²SCAN relaxation (12 atoms, 48 k-points, 5 steps): 25 s on 4 vCPUs (Intel Xeon).", "r²SCAN single point with band energies (12 atoms, 48 k-points, bands at 116 k-points): 9 s on 16 vCPUs (Intel Xeon).", "r²SCAN single point with band energies (12 atoms, 48 k-points, bands at 27 k-points): 12 s on 4 vCPUs (Intel Xeon).", "r²SCAN+SOC single point with band energies (12 atoms, 36 k-points, bands at 15 k-points): 6 s on 16 vCPUs (Intel Xeon).", "Together these used 11 vCPU-minutes."]}}